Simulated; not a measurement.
{"formula": "LaCuO2", "space_group": "R-3m", "property": "the electronic and static permittivities, Born charges and optical vibrations at Γ", "method": {"name": "the dielectric response, starting from the crystal as relaxed in r²SCAN+rVV10", "program": "our DFT code", "run_in": "r²SCAN+rVV10", "as_run": ["Our DFT code calculated the response to a field by perturbation theory in r²SCAN, and the vibrations at Γ from displacements in r²SCAN+rVV10, for the relaxed crystal."], "by_quantity": ["birefringence: r²SCAN, of the electrons alone, at long wavelengths; in size", "electronic permittivity: r²SCAN", "refractive index: r²SCAN, of the electrons alone, at long wavelengths"], "in_general": "Perturbation theory gives the electronic permittivity and, except in most magnets, the Born charges. Where it can't take the ground state's functional, another stands in. Harmonic vibrations give the ions' part. Against measurements, r²SCAN's electronic permittivity was typically 5% off (HSE06's 2%), at worst 31% high or 66% low, and the top frequency 3%. Across 120 crystals, r²SCAN's static permittivity was typically 4% off below 20, and 21% above. Our DFT code gives the electrons' response and force constants. A repeat uses VASP. Our own scripts take slopes where runs give only forces or Berry phases, impose symmetry and sum rules, find the modes, and apply Gonze and Lee's formulas."}, "notes": ["Our DFT code calculated the response to a field by perturbation theory in r²SCAN, and the vibrations at Γ from displacements in r²SCAN+rVV10, for the relaxed crystal."], "values": {"electronic_permittivity": "4.59 (in r²SCAN)", "static_permittivity": 11.9, "refractive_index": "2.142 (in r²SCAN)", "birefringence": "0.141 (in r²SCAN)", "lowest_optical_vibration_at_Γ_in_cm⁻¹": 116, "highest_vibration_at_Γ_without_the_longitudinal_shift_in_cm⁻¹": 658, "highest_vibration_at_Γ_with_the_longitudinal_shift_in_cm⁻¹": 707}, "structure": {"cell": {"a": 3.839, "c": 16.845}, "sites": [["La", "3a", 0, 0, 0], ["Cu", "3b", 0, 0, 0.5], ["O", "6c", 0, 0, 0.3937]], "relaxed_in": "r²SCAN+rVV10", "starting_structure": "a measured one from the Crystallography Open Database"}, "notes_on_the_results": {"notes": ["Electronic permittivity ε∞, with the ions held: 4.79 in the plane of a and b and 4.19 along c, with a mean of 4.59. Well below the gap and above the vibrations, the mean gives a refractive index of 2.142, and the birefringence is 0.141, with the lower index for a field along c.", "Born charges in e, as means over directions: La +4.18 (principal values +3.33, +4.60 and +4.60), Cu +0.22 (principal values −0.35, −0.35 and +1.36), O −2.20.", "Static permittivity, with the ions free and the cell held: 13.7 in the plane of a and b and 8.30 along c, with a mean of 11.9. Of the 7.28 that the ions add to the mean, 3.60 comes from the vibration at 288 cm⁻¹ (kinetic energy 86% O), 2.31 from that at 116 cm⁻¹ (68% Cu and 32% La) and 1.00 from that at 196 cm⁻¹ (42% Cu, 41% La and 17% O). The polar vibrations' mean frequency, weighted by what each adds and taken over inverse squares, is 173 cm⁻¹.", "Optical vibrations at Γ, without the longitudinal shift, in cm⁻¹: 116* (×2), 196*, 288* (×2), 307 (×2), 625*, 658. Those marked * are infrared-active. The lowest one's kinetic energy is 68% Cu and 32% La, and the highest one's 100% O. With the field that a long polar wave brings, the highest frequency in any direction is 707 cm⁻¹, and that vibration's kinetic energy is 77% O and 22% Cu."]}, "run_times": {"this_calculation": ["Our DFT code, r²SCAN+rVV10 finite-difference Γ-point phonons with their ground state (4 atoms, 196 k-points): 18 s on 4 vCPUs (AMD EPYC).", "Our DFT code, r²SCAN DFPT permittivity and Born charges with their ground state (4 atoms, 196 k-points, 196-point k-mesh for the density and further k-points of its own for the field's response): 13 s on 4 vCPUs (AMD EPYC).", "Together these used 2.1 vCPU-minutes."]}}